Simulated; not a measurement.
{"material": "amorphous Sc₂O₃", "defect": "Hf in place of Sc", "method": "These results are calculated by density functional theory, in the hybrid HSE06 unless a key names another functional. The film is modelled by 6 periodic cells, with no surface, which were chosen from 11 for a low energy and a wide gap. First the learned potential PET-MAD-S 1.6 quenched them from the melt at about 300 K/ps, with springs to keep hot anions from pairing. r²SCAN then aged each by keeping whichever of over 100 local disturbances lowered it, and r²SCAN+rVV10 relaxed it to zero stress. Plain r²SCAN then relaxed its atoms once more. Each site is a random Sc atom of a cell. The film only relaxes about the defect, and isn't melted or annealed with it, so an impurity that was there during growth may be bonded otherwise. Our plane-wave PAW DFT code relaxed each charge at fixed volume and spin, first in r²SCAN (500 eV) from distorted starts and from the neighbouring charges' structures, and then in HSE06 (450 eV) from the best of those, at Γ. Spin–orbit coupling and zero-point motion are left out. Charged cells have Kumagai and Oba's correction, and vertical levels that of Gake et al., both in our own code, with the film's dielectric constants from perturbation theory in r²SCAN, at Γ in one to three of its cells.", "known_error": "In our tests, mostly on vacancies, H and main-group guests in oxides and nitrides, a site's thermodynamic level in HSE06 moved by 0.05 eV in VASP at the same structures (root mean square), by 0.2 in a cell four times as large, and by 0.2 with 60% more starts, which moved a mean of six sites by 0.1. Most hardly moved, and a few by 1 eV or more. Those starts moved HSE06's vertical levels by 0.4 eV, and formation energies in both HSE06 and r²SCAN by 0.2, apart from two sites in Si₃N₄. Where we compared them, HSE06's gaps of such cells lay from about 1.5 eV under measured ones (SiO₂ and AlN) to about 1 over (Nb₂O₅), so whether a level near an edge is in a real film's gap isn't settled.", "check_against_measurements": "In HSE06, eleven vertical levels in amorphous oxides were 0.9 eV from measured absorption, photoemission and detrapping energies (root mean square), which misses our bar of 0.6, though an absorption also has the attraction that these leave out. The error in a change was 1.2 eV, against 2.1 for predicting none. HSE06's thermodynamic levels in two silicate glasses failed against redox potentials in melts: under 80% of pairs were in order, and changes were worse than predicting none. A melt compensates each charge and these cells don't, and the errors follow the defect's charge, by about 1 eV for each unit.", "definitions": "A level is the Fermi level at which two relaxed charges are equal in energy, whatever barrier lies between them. A vertical level keeps the atoms of its first charge, and has no attraction between electron and hole. Each method's edges are its own highest filled and lowest empty levels of the same cell with nothing added. They can be tail states, and they and the film's own traps can lie on the miscoordinated atoms that a fast quench leaves. U is the level at which a charge gains an electron less that at which it loses one. It is given only at sites where every carrier is on or beside the defect, and the spin on the Hf changes in both steps with no bond between anions made or broken, so its mean needn't be the difference of the mean levels. A carrier counts as spread if under about half of it lies in a sphere of 15 atoms' volume. So small a cell can't hold a shallow, hydrogen-like state. A state with no unpaired electron is spin-restricted. Each method has its own state of each charge, which is the lowest that it found, except that one with a spread carrier has to be 0.7 eV lower to count, and one with a carrier trapped elsewhere 0.5 eV. Charges that weren't tried can be lower, as the film itself can trap further carriers. A bond is any contact within 0.45 Å of the covalent radii's sum that no third atom bridges at over 80°. Formation energies have the Fermi level at the method's own valence edge, and exchange atoms with hcp Hf and hcp Sc. They leave out what the glass itself gained, where undoing the defect shows a gain. If the Hf held all the change, its formal valence would be the charge plus 3. An atom's spin or share is that in its Voronoi cell.", "charges_tried": ["+1", "0", "−1"], "site": "1 of 6", "place_angstrom": [2.15, 9.95, 6.21], "bonds_of_the_Sc_that_was_there_in_r2scan": "O at 2.02, O at 2.08, O at 2.12, O at 2.15, O at 2.17, O at 2.30 Å", "the_host_cells_atoms_by_number_of_bonds_in_r2scan": {"O": {"3": 4, "4": 51, "5": 8}, "Sc": {"5": 5, "6": 28, "7": 9}}, "structure_before_relaxing_made_from_the_r2scan_host": {"lattice_angstrom": [[10.587, -0.174, -0.213], [-0.176, 10.63, -0.289], [-0.214, -0.291, 10.99]], "positions_angstrom": {"O1": [7.48, 3.01, 3.2], "O2": [3.32, 0.96, 7.5], "O3": [-0.55, 3.0, 2.89], "O4": [5.88, 6.0, 7.72], "O5": [9.11, 4.94, 4.16], "O6": [10.63, 7.21, -0.68], "O7": [1.96, 3.74, 3.18], "O8": [6.01, 0.62, 4.4], "O9": [0.87, 6.06, 4.44], "O10": [5.99, 0.37, 7.21], "O11": [0.23, 1.88, 7.98], "O12": [7.01, 1.21, 1.12], "O13": [8.42, 7.66, 8.18], "O14": [2.43, 4.16, 0.59], "O15": [3.97, 6.04, 3.98], "O16": [9.09, 2.67, 5.72], "O17": [1.48, 0.94, 2.59], "O18": [4.4, 0.67, 1.98], "O19": [3.49, 9.2, 10.51], "O20": [4.55, 3.31, 3.71], "O21": [0.5, -0.66, 5.64], "O22": [2.6, 6.56, 9.96], "O23": [5.33, 4.01, 9.64], "O24": [2.89, 8.97, 2.22], "O25": [9.31, 7.38, 5.75], "O26": [5.19, 6.77, 10.14], "O27": [-0.22, 4.79, 1.1], "O28": [3.44, 3.02, 5.84], "O29": [7.9, 5.2, 9.62], "O30": [2.44, 8.06, 5.37], "O31": [6.29, 8.31, 6.71], "O32": [7.9, 6.44, 2.11], "O33": [9.21, 9.9, 1.28], "O34": [9.3, -0.58, 9.27], "O35": [10.46, 4.31, 9.16], "O36": [2.51, 6.45, 1.64], "O37": [7.63, 8.29, 3.86], "O38": [5.74, 8.94, 1.67], "O39": [5.2, 6.13, 1.6], "O40": [1.0, 9.9, 7.99], "O41": [2.87, 3.74, 8.76], "O42": [10.04, 1.95, 0.08], "O43": [3.47, 8.77, 7.67], "O44": [2.17, 1.66, -0.06], "O45": [3.41, 0.31, 4.92], "O46": [8.41, 10.31, 6.4], "O47": [7.67, 4.02, 0.64], "O48": [0.85, 4.42, 6.59], "O49": [7.68, 2.36, 9.05], "O50": [4.76, 1.13, 10.14], "O51": [6.19, 9.74, 9.3], "O52": [3.43, 5.86, 6.79], "O53": [4.94, 3.3, 1.1], "O54": [5.1, 8.5, 4.46], "O55": [0.17, 8.19, 3.0], "O56": [0.59, 7.31, 7.88], "O57": [0.76, 9.56, 10.6], "O58": [7.57, 7.7, 10.86], "O59": [9.23, 0.4, 3.84], "O60": [1.06, 2.11, 5.28], "O61": [6.05, 3.31, 6.33], "O62": [6.46, 5.66, 4.92], "O63": [8.41, 4.9, 7.05], "Sc64": [0.43, 0.69, 9.72], "Sc65": [6.79, 9.69, 5.19], "Sc66": [2.12, 2.69, 7.25], "Sc67": [1.84, 8.38, 9.21], "Sc68": [9.62, 8.96, -0.51], "Sc69": [0.35, 4.0, 4.53], "Sc70": [4.34, 7.64, 6.19], "Sc71": [6.87, 6.0, 0.25], "Sc72": [2.42, 10.6, 0.84], "Sc73": [9.07, 3.46, 10.37], "Sc74": [7.63, 3.8, 5.05], "Sc75": [2.07, 7.37, 3.38], "Sc76": [7.68, 0.33, 8.44], "Sc77": [1.48, 6.38, 6.34], "Sc78": [4.59, -0.18, 8.61], "Sc79": [3.7, 4.7, 2.22], "Sc80": [9.48, 6.92, 3.88], "Sc81": [7.75, 8.57, 1.82], "Sc82": [3.38, 2.72, 10.42], "Sc83": [9.91, 3.48, 7.35], "Sc84": [4.92, 1.54, 5.99], "Sc85": [3.99, 7.6, 0.64], "Sc86": [2.63, 2.05, 4.07], "Sc87": [4.37, 9.93, 3.23], "Sc88": [5.88, 6.88, 3.39], "Sc89": [9.96, 0.89, 5.66], "Sc90": [6.76, 4.19, 8.17], "Sc91": [5.75, 2.14, 2.66], "Sc92": [8.86, 1.32, 2.06], "Sc93": [9.84, 8.84, 7.05], "Sc94": [1.0, 2.92, 1.47], "Sc95": [9.56, 6.1, 8.72], "Sc96": [1.3, 5.83, 0.1], "Sc97": [4.56, 4.62, 5.35], "Sc98": [8.75, 4.43, 2.25], "Sc99": [5.46, 10.43, 0.2], "Sc100": [6.19, 2.47, 10.73], "Sc101": [4.03, 5.48, 8.83], "Sc102": [7.51, 6.69, 6.39], "Sc103": [6.52, 7.75, 8.96], "Sc104": [0.09, 10.14, 3.21], "Hf105": [2.15, 9.95, 6.21]}}, "gap_in_hse06_ev": 5.59, "gap_in_r2scan_ev": 4.3, "levels": [{"charges": "+1/0", "above_valence_edge_in_hse06_ev": 4.94, "below_conduction_edge_in_hse06_ev": 0.65, "above_valence_edge_in_r2scan_ev": 4.06}, {"charges": "0/−1", "above_valence_edge_in_hse06_ev": 4.9, "below_conduction_edge_in_hse06_ev": 0.69, "above_valence_edge_in_r2scan_ev": 4.04}, {"charges": "+1/−1", "above_valence_edge_in_hse06_ev": 4.92, "below_conduction_edge_in_hse06_ev": 0.67, "above_valence_edge_in_r2scan_ev": 4.05}], "u_by_charge_in_hse06_ev": {"0": -0.05}, "gained_by_the_glass_itself_in_hse06_ev": 0.02, "states_in_hse06": [{"charge": "+1", "unpaired_electrons": 0, "lowest_of_the_charges_tried_at_fermi_levels": "below 4.92 eV", "formation_energy_in_r2scan_ev": -2.66, "correction_included_in_hse06_ev": 0.25, "bonds_of_the_added_Hf": "O at 2.01, O at 2.06, O at 2.11, O at 2.12, O at 2.12, O at 2.17 Å", "unpaired_electrons_tried_in_either_method": [0], "starts": {"HSE06": 2, "r²SCAN": 7}, "largest_force_ev_per_angstrom": 0.01, "relaxed_positions_of_atoms_that_moved_over_0.15_angstrom": {"O6": [10.75, 7.32, -0.77], "O42": [10.17, 2.04, -0.13], "O59": [9.17, 0.36, 4.0], "Sc67": [1.67, 8.29, 9.33], "Sc92": [8.65, 1.35, 2.37]}}, {"charge": "0", "unpaired_electrons": 1, "carriers": "on or beside the defect", "formation_energy_in_r2scan_ev": 1.4, "bonds_of_the_added_Hf": "O at 2.04, O at 2.06, O at 2.11, O at 2.13, O at 2.15, O at 2.26 Å", "atoms_with_most_spin": [{"atom": "Sc70", "spin": 0.33, "from_the_added_atom_angstrom": 3.0, "bonds": "O at 2.06, O at 2.09, O at 2.13, O at 2.17, O at 2.18 Å"}, {"atom": "Hf105", "spin": 0.2}], "unpaired_electrons_tried_in_either_method": [1], "starts": {"HSE06": 1, "r²SCAN": 10}, "largest_force_ev_per_angstrom": 0.032, "relaxed_positions_of_atoms_that_moved_over_0.15_angstrom": {"O10": [6.07, 0.48, 7.28], "O42": [10.18, 2.03, -0.14], "O43": [3.36, 8.75, 7.8], "O59": [9.19, 0.36, 3.99], "Sc92": [8.67, 1.34, 2.37]}}, {"charge": "−1", "unpaired_electrons": 0, "carriers": "on or beside the defect", "lowest_of_the_charges_tried_at_fermi_levels": "above 4.92 eV", "formation_energy_in_r2scan_ev": 5.44, "correction_included_in_hse06_ev": -0.11, "bonds_of_the_added_Hf": "O at 2.08, O at 2.08, O at 2.10, O at 2.12, O at 2.15, O at 2.28 Å", "other_minima": [{"uncorrected_energy_over_this_in_hse06_ev": 0.11, "unpaired_electrons": 2, "carriers": "some away from the defect"}, {"uncorrected_energy_over_this_in_hse06_ev": 0.23, "unpaired_electrons": 2, "carriers": "some trapped elsewhere in the film"}], "unpaired_electrons_tried_in_either_method": [0, 2], "starts": {"HSE06": 4, "r²SCAN": 12}, "largest_force_ev_per_angstrom": 0.027, "relaxed_positions_of_atoms_that_moved_over_0.15_angstrom": {"O1": [7.35, 3.14, 3.26], "O10": [6.18, 0.6, 7.28], "O16": [8.98, 2.59, 5.8], "O17": [1.45, 1.11, 2.54], "O19": [3.44, 9.1, 10.7], "O24": [2.46, 9.26, 2.55], "O43": [3.35, 8.72, 7.87], "O45": [3.21, 0.45, 4.91], "O59": [9.41, 0.36, 3.72], "Sc65": [6.65, 9.72, 5.27], "Sc70": [4.34, 7.81, 6.15], "Sc78": [4.75, -0.27, 8.45], "Sc85": [4.1, 7.52, 0.54], "Sc87": [4.22, 9.96, 3.37], "Sc92": [9.0, 1.22, 1.92], "Sc104": [0.32, 10.08, 3.2], "Hf105": [2.28, 9.96, 6.29]}}]}